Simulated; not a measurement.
{"formula": "MgGa2SiN4", "space_group": "I-42m", "property": "electric field gradients and quadrupole couplings", "method": {"name": "r²SCAN", "program": "dft", "known_error": "In our tests on 74 crystals, 83 quadrupole couplings of various elements lay typically 10% from the measured ones, and within 25% four times in five, though small ones can be far off."}, "notes": ["The gradients are for atoms at rest. Vzz is the tensor's principal value of largest size. A coupling is the size of eQVzz/h, for the isotope's tabulated quadrupole moment Q (Stone, IAEA, INDC(NDS)-0833, 2021).", "The remaining notes are on the crystal's structure and ground state.", "The gap in r²SCAN is typically 20 to 30% too narrow, by our tests."], "values": {"sites": {"Mg": {"Vzz_1e21_V_per_m2": 1.88, "asymmetry": 0.0, "isotope": "25Mg", "quadrupole_coupling_size_MHz": 9.05, "highest_NQR_line_MHz": 2.71}, "Ga": {"Vzz_1e21_V_per_m2": 1.06, "asymmetry": 0.0, "Vzz_axis": "along c", "isotope": "69Ga", "quadrupole_coupling_size_MHz": 4.4, "highest_NQR_line_MHz": 2.2}, "Si": {"Vzz_1e21_V_per_m2": -0.76, "asymmetry": 0.0}, "N": {"Vzz_1e21_V_per_m2": -3.6, "asymmetry": 0.24, "isotope": "14N", "quadrupole_coupling_size_MHz": 1.78, "highest_NQR_line_MHz": 1.44}}}, "structure": {"cell": {"a": 4.538, "c": 8.505}, "sites": [["Mg", "2a", 0, 0, 0], ["Ga", "4d", 0, 0.5, 0.25], ["Si", "2b", 0, 0, 0.5], ["N", "8i", 0.2212, 0.2212, 0.3793]], "relaxed_in": "r²SCAN", "starting_structure": "a calculated one from the Alexandria database"}, "ground_state": {"method": "r²SCAN", "program": "dft", "energy_above_hull_meV_per_atom": 29, "magnetic_order": "none"}, "notes_on_the_results": {"notes": ["By Löwdin's projections, Ga's p orbital along the axis of Vzz holds 0.51 electrons, and the two across it 0.50 each on average. These counts move charge from anions to cations, so they compare only between sites with like neighbours, and to about 0.03 electron. So small an imbalance says little about the gradient."]}, "run_times": {"this_property": ["r²SCAN single point with electric field gradients (8 atoms, 432 k-points): 4 s on 4 vCPUs (AMD EPYC).", "r²SCAN single point (8 atoms, 432 k-points): 8 s on 4 vCPUs (AMD EPYC).", "Together these used 48 vCPU-seconds."]}}